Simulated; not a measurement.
{"formula": "HoRh6Ge4", "space_group": "P-6m2", "property": "Bader charges", "method": {"name": "r²SCAN, with Bader's analysis of the density", "program": "our DFT code", "known_error": "In our tests on ten compounds of lanthanides with 4f in the core, our DFT code's charge on the lanthanide was 0.03 to 0.08 e higher than VASP's, and no other element's differed by more."}, "notes": ["Sites are numbered by element in the order of the structure's list, and are given only where an element's atoms differ by 0.05 e or more.", "A Bader charge is not an oxidation state: in a salt it's usually smaller, and in an alloy it also counts how the atoms share the space.", "Our own script averages the atoms' charges, and gives any maximum of the density on a bond between two like atoms of a non-metal or metalloid to those atoms.", "Electrons between the atoms, as in an electride, count as an atom's unless the density has a maximum there.", "The remaining notes are on the crystal's structure and ground state.", "Ho is calculated as trivalent, with its 4f electrons held in the core, so their moment and levels are left out. Its PAW file is pslibrary's, regenerated with an added f projector that was set by agreement with VASP."], "values": {"mean_charges_e": {"Ho": 1.73, "Rh": -0.47, "Ge": 0.28}, "charges_of_unlike_sites_e": {"Rh1": -0.39, "Rh2": -0.56, "Ge1": 0.46, "Ge2": 0.22}, "mean_basin_volumes_Å3": {"Ho": 15.6, "Rh": 16.6, "Ge": 13.2}}, "structure": {"cell": {"a": 7.151, "c": 3.801}, "sites": [["Ho", "1a", 0, 0, 0], ["Rh", "3j", 0.5333, 0.4667, 0], ["Rh", "3k", 0.1983, 0.8017, 0.5], ["Ge", "1c", "1/3", "2/3", 0], ["Ge", "3k", 0.8035, 0.1965, 0.5]], "relaxed_in": "r²SCAN", "starting_structure": "a calculated one from the Materials Project"}, "ground_state": {"method": "r²SCAN", "program": "our DFT code", "energy_above_hull_meV_per_atom": 0, "magnetic_order_without_4f_moments": "none"}, "run_times": {"this_property": ["Our DFT code, r²SCAN single point with Bader charges (11 atoms, 637 k-points): 50 s on 4 vCPUs (AMD EPYC)."]}}